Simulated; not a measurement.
{"formula": "GdAg2Zn3", "space_group": "P6/mmm", "property": "Mössbauer parameters", "of": {"nucleus": "155Gd"}, "method": {"name": "r²SCAN", "program": "dft", "known_error": "In our tests its isomer shifts missed 17 measured ones by 0.02 mm/s on average, of a range of 0.7."}, "notes": ["The parameters are for atoms at rest. Velocities are for the γ ray of 86.5 keV. The coupling is eQVzz, for the ground level's tabulated quadrupole moment Q of +1270 mb (Stone, IAEA, INDC(NDS)-0833, 2021).", "The isomer shift is against a source in SmPd₃, from the density at the nucleus by a straight line that is fitted to the measured shifts of 17 sites. Thirteen of those sites are in closely related silicides, and none is in an oxide. In our tests on three metals, Vzz was 0.4 to 1.6 times the measured one.", "Spin–orbit coupling is left out, which can move the gradients at and beside Gd. In our tests it moved some heavy elements' by next to nothing, and Bi's in Bi₂Se₃ by over half.", "The gradients are those of the magnetic state, whose order, uneven filling of the orbitals or slight distortion can give a site a gradient or an asymmetry that the structure's symmetry forbids.", "The remaining notes are on the crystal's structure and ground state.", "r²SCAN can choose the wrong magnetic order in a metal."], "caution": "The crystal's structure or ground state is in some doubt; see the notes after the results.", "structure": {"cell": {"a": 5.319, "c": 4.438}, "sites": [["Gd", "1a", 0, 0, 0], ["Ag", "2c", "1/3", "2/3", 0], ["Zn", "3g", 0.5, 0, 0.5]], "relaxed_in": "r²SCAN", "starting_structure": "a calculated one from the Alexandria database"}, "values": {"sites": {"Gd": {"isomer_shift_mm_per_s": 0.49, "quadrupole_coupling_mm_per_s": 3.39, "Vzz_1e21_V_per_m2": 7.71, "asymmetry": 0, "Vzz_axis": "along c"}}}, "ground_state": {"method": "r²SCAN", "program": "dft", "energy_above_hull_meV_per_atom": 9, "magnetic_order": "antiferromagnetic", "kind_of_order_is_decided_in_this_method": false}, "notes_on_the_results": {"notes": ["No hyperfine field is given, since in our tests at Eu and Gd its contact part was 3 to 8 times the whole measured field.", "The remaining notes are on the crystal's structure and ground state.", "The magnetic order is undecided, since the lowest states are too close to rank with confidence."]}, "run_times": {"this_property": ["r²SCAN single point with electric field gradients, 2 runs (12 atoms, spin-polarised): 16 s (600 k-points) and 42 s (1,008 k-points) on 16 vCPUs (Intel Xeon)."]}}